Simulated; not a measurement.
{"formula": "LiVO2", "space_group": "R-3m", "property": "relaxed structure and ground state", "method": {"name": "optB88-vdW", "program": "VASP 6.6.1", "in_general": "The crystal is relaxed with density functional theory in VASP, a plane-wave PAW code, using optB88-vdW, a nonlocal van der Waals functional, with spin. DFT starts from a learned potential's guess (PET-MAD or PET-OMat) where that lies near the starting structure, and from the starting structure too where the guess goes far. A few collinear magnetic orders are tried wherever a moment survives, and the relaxation keeps the starting symmetry unless such an order lowers it. All this is at 0 K, for perfectly ordered crystals, without zero-point energy, spin–orbit coupling or a Hubbard U. VASP gives the energies, forces and stresses, and our own optimiser moves the atoms and the cell, with the stress corrected for the finite cutoff.", "caveats": ["This functional's exchange is a GGA's, which makes a magnetic insulator's gap far too narrow, or closes it. In our test rev-vdW-DF2 gave NiCl₂ 1.0 eV, where HSE06 gave 4.2.", "The ground state's runs didn't search the filling of the open d or f shell, so a state of lower energy, perhaps with a gap, may have been missed."]}, "notes": ["This functional's exchange is a GGA's, which makes a magnetic insulator's gap far too narrow, or closes it. In our test rev-vdW-DF2 gave NiCl₂ 1.0 eV, where HSE06 gave 4.2."], "structure": {"cell": {"a": 2.858, "c": 14.771}, "sites": [["Li", "3a", 0, 0, 0], ["V", "3b", 0, 0, 0.5], ["O", "6c", 0, 0, 0.2457]], "relaxed_in": "optB88-vdW", "starting_structure": "a calculated one from the Materials Project", "before_relaxation": {"space_group": "R-3m", "cell": {"a": 2.888, "c": 14.577}, "sites": [["Li", "3a", 0, 0, 0], ["V", "3b", 0, 0, 0.5], ["O", "6c", 0, 0, 0.2451]]}}, "values": {"volume_Å3_per_atom": 8.7, "density_g_per_cm3": 4.29, "formation_energy_eV_per_atom": -2.509, "band_gap_eV": 0.0, "magnetic_order": "antiferromagnetic", "net_spin_moment_μB_per_formula_unit": 0.0, "largest_atomic_spin_moment_μB": 1.22}, "notes_on_the_results": {"notes": ["Relaxed LiVO₂: space group R-3m, 4 atoms in the primitive cell, 8.70 Å³ per atom, 4.29 g/cm³", "Neighbours: Li has 6 O at 2.10 Å [LiO₆ octahedron, angles 86 to 94°]. V has 6 O at 2.02 Å [VO₆ octahedron]. O has 3 V at 2.02 Å and 3 Li at 2.10 Å. The shortest Li–Li distance is 2.86 Å, V–V 2.86 Å and Li–V 2.96 Å.", "Formation energy: −2.509 eV per atom, from bcc Li (space group Im-3m), bcc V (space group Im-3m) and O₂ molecules.", "Magnetism: antiferromagnetic, with no net moment. Spins are opposed in 2/3 of the V–V pairs at 2.86 Å. The spins form (110) layers 1.4 Å apart, two up and two down. The moments within atomic spheres, whose radii are about 0.4 of each atom's shortest bond and so grow with it, are V ±1.22 μB.", "This is the lowest state found from 11 collinear starts. On the structure to which parallel spins first relaxed, rougher runs with fewer k-points give the states these energies in meV per V, by the share of V–V pairs that are opposed: this order (2/3 at 2.86 Å, 1/3 at 4.96 Å and 1/3 at 5.19 Å), −104; 2/3 at 2.86 Å, 1/3 at 4.96 Å and 2/3 at 5.19 Å, −103; 2/3 at 2.86 Å, 2/3 at 4.96 Å and 1/3 at 5.19 Å, −101; 2/3 at 2.86 Å, 1/3 at 4.96 Å and half at 5.19 Å, −101; parallel, 0. With each relaxed and with the full k-points, this state lies 116 meV per V below parallel spins. The list leaves out further states, from −100 up.", "This order strains the crystal by up to 0.9% and shifts atoms by up to 0.05 Å, which is averaged out in the structure above. Before that averaging, V has 6 O (2 at 1.99, 2 at 2.02 and 2 at 2.06 Å).", "Band gap (optB88-vdW): none, as the valence and conduction bands overlap, by at least 0.06 eV. The density of states at the Fermi level, averaged over about 0.1 eV, is 0.27 per eV per atom."]}, "run_times": {"this_calculation": ["VASP, optB88-vdW single point, 13 runs: from 19 s (4 atoms, 108 k-points, spin-polarised, light settings) to 12 min (8 atoms, 2,400 k-points, spin-polarised) on 16 vCPUs, summing to 34 min.", "VASP, optB88-vdW single point, 9 runs (16 atoms, spin-polarised): from 90 s (128 k-points, light settings) to 66 min (1,200 k-points) on 32 vCPUs, summing to 1.8 h.", "The learned potential PET-OMat, finite-difference Hessian to precondition DFT's relaxation, 14 runs: from 7 s to 14 s (both of those: 16 atoms) on 4 vCPUs, summing to 2.5 min.", "VASP, optB88-vdW relaxation, 9 runs (spin-polarised): from 3.4 min (4 atoms, 578 k-points, 4 steps) to 29 min (8 atoms, 2,400 k-points, 3 steps) on 16 vCPUs, summing to 82 min.", "VASP, optB88-vdW relaxation, 5 runs (16 atoms, spin-polarised): from 9.7 min (144 k-points, 5 steps) to 42 min (144 k-points, 9 steps) on 32 vCPUs, summing to 2.2 h.", "VASP, optB88-vdW single point with band energies (16 atoms, 1,200 k-points, bands at 1,154 k-points, spin-polarised): 46 min on 32 vCPUs (AMD EPYC).", "Together these used 182 vCPU-hours."]}}